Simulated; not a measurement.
{"formula": "Na2Ta4O11", "space_group": "R-3c", "property": "lattice thermal conductivity", "of": {"temperature_K": 600}, "method": {"name": "the phonons' Boltzmann equation with three-phonon, four-phonon and isotope scattering, and wave-like tunnelling between branches, on forces from r²SCAN", "program": "The DFT code, phono3py 4.13 and FourPhonon 1.3, with our own scripts for the force constants", "known_error": "In our tests near 300 K, some in PBEsol, crystals that were too anharmonic for this method or had imaginary modes came out at 0.3 to 4 times the measured value."}, "notes": ["An element's sites are numbered in the order in which the structure lists them.", "Wavevectors q are in the reciprocal axes of the conventional cell.", "The values leave out spin–orbit coupling.", "The remaining notes are on the crystal's structure and ground state.", "In a wide-gap oxide of Ti, V, Nb, Ta, Mo or W, the gap in r²SCAN is typically 0 to 15% below the measured edge of absorption, by our tests.", "With spin–orbit coupling a gap in r²SCAN is usually too narrow, so it needn't be nearer the real one than the gap without."], "caution": "Some of these results are doubtful; see the notes after them.", "structure": {"cell": {"a": 6.212, "c": 36.685}, "sites": [["Na", "12c", 0, 0, 0.1655], ["Ta", "6b", 0, 0, 0], ["Ta", "18e", 0.3633, 0, 0.25], ["O", "12c", 0, 0, 0.0939], ["O", "18e", 0.752, 0, 0.25], ["O", "36f", 0.0319, 0.2775, 0.5307]], "relaxed_in": "r²SCAN", "starting_structure": "a measured one from the Crystallography Open Database"}, "values": {"conductivity_W_per_m_K": null}, "ground_state": {"method": "r²SCAN", "program": "dft", "energy_above_hull_meV_per_atom": 0, "magnetic_order": "none"}, "notes_on_the_results": {"notes": ["The conductivity isn't settled, since at 600 K the calculated widths of its phonons are on average 13.5% of their frequencies, and we trust this perturbation theory only up to 8%. Without four-phonon scattering, whose calculated rates are unsure once they are so high, the mean width would be 7.9%. The fitted force constants give no imaginary phonon.", "The solution itself came to 1.42 W/(m K), as a mean over directions. That and the figures below may be far off, and count as no values. In our tests, crystals that were too anharmonic mostly came out at 0.4 to 0.9 times their measured conductivities, but CuI at 4 times. The force constants were fitted to the forces in 44 randomly displaced supercells, with Born charges found by perturbation theory with r²SCAN.", "By direction, the solution came to 1.30 W/(m K) in the plane of a and b, and 1.68 along c.", "The heat capacity is 3.18 MJ/(m³ K). In displacements as large as classical thermal motion's, the cubic forces are 19% of the harmonic ones. The strongest bonds set that figure, which says little of a loosely held atom. Over all the modes, most of which carry little heat, the phonons' widths are on average 13.5% of their frequencies, and would be 7.9% without four-phonon scattering. Four-phonon collisions make 33% of the scattering of those that carry the heat.", "Half of the heat is carried by phonons below 68 cm⁻¹, and nine tenths below 454, in a spectrum that reaches 896. Half is carried by free paths of over 2.0 nm, in modes that hold 1.0% of the heat capacity. Half is carried by phonons that are faster than 2.7 km/s, and half by those that live longer than 0.85 ps. These medians follow whichever modes still carry the heat, so more scattering can raise them.", "By frequency, in steps of 100 cm⁻¹ from zero, the shares of the heat are 69, 8, 6, 4, 4, 3 and 2%, with 4% above 700. By branch, counted from the lowest at each wavevector, the first 6 carry 11, 21, 4, 4, 17 and 3%, and the other 96 together 40%.", "These are the 8 modes with the largest shares of the heat on this mesh of 147 wavevectors, each with its number of equivalent wavevectors, its frequency, speed and lifetime, and their joint share: branch 2 at q = (1/7, 0, 0), ×6, 30 cm⁻¹, 3.2 km/s, 8.1 ps, 11.9%; branch 5 at q = (0, 0, 1), a wave that triples the cell, ×2, 57 cm⁻¹, 5.9 km/s, 5.1 ps, 10.5%; branch 1 at q = (0, 0, 1), a wave that triples the cell, ×2, 30 cm⁻¹, 2.9 km/s, 8.2 ps, 4.1%; branch 2 at q = (0, 0, 1), a wave that triples the cell, ×2, 30 cm⁻¹, 2.9 km/s, 8.2 ps, 4.1%; branch 5 at q = (1/7, 0, 1), ×6, 69 cm⁻¹, 4.1 km/s, 1.1 ps, 2.5%; branch 1 at q = (0, 1/7, 1), ×6, 34 cm⁻¹, 2.9 km/s, 1.6 ps, 1.7%; branch 5 at q = (0, 1/7, 1), ×6, 67 cm⁻¹, 3.3 km/s, 1.1 ps, 1.6%; branch 1 at q = (1/7, 0, 0), ×6, 21 cm⁻¹, 3.1 km/s, 1.1 ps, 1.5%. The modes nearest Γ also stand for the longer waves that the mesh misses, so their shares, and those of the lowest frequencies, depend on the mesh. The four-phonon rates are sampled at random, so the lifetime and share of a mode that is scattered mostly that way can be far off.", "It would be 26% higher without four-phonon scattering, the same with one isotope of each element, and the same by relaxation times. Tunnelling between modes gives 64% of it, or 0.92 W/(m K), which is left out of the shares of the heat above. Our own correction for the longest sound waves, which phono3py's mesh samples poorly, gives 6% of the conductivity. In grains of 100 nm, whose walls scatter every phonon, it is 1.37 W/(m K), or 96% as much. That includes 0.92 W/(m K) of tunnelling, which was calculated again with the walls' scattering added to the modes' widths. Of the heat in those grains, tunnelling aside, half is carried below 70 cm⁻¹ and nine tenths below 481, and the lowest three branches carry 34%. With tunnelling, the conductivity within such a grain is 1.27 W/(m K) along a, 1.27 along b and 1.58 along c. Tunnelling isn't calculated again for the mean values without four-phonon scattering and with one isotope of each element, but is held at 0.92 W/(m K).", "By the fitted force constants, the lowest optical mode at Γ is 58 cm⁻¹, moving the atoms mostly perpendicular to c, with 88% of its kinetic energy on Ta (88% on Ta2) and 11% on O; and the lowest mode of the waves that double the cell, at q = (0, 0, 3/2), is 42 cm⁻¹, moving the atoms mostly perpendicular to c, with 81% of its kinetic energy on Ta (71% on Ta2) and 15% on O. A mode can be low because its atoms are heavy, so these shares needn't show which atom is held most loosely.", "At 600 K its phonons are strongly damped. Heat then also shifts their frequencies, which is left out, and can change the value by a third or more.", "A separate calculation of its harmonic spectrum, by frozen waves, found no imaginary mode at its own wavevectors.", "The remaining notes are on the crystal's structure and ground state.", "The ground state's band edges weren't searched for again with spin–orbit coupling, so its gap with that may be too wide."]}, "run_times": {"this_property": ["Drawing of randomly displaced supercells: 2 s on 4 vCPUs (Intel Xeon).", "r²SCAN single point, 48 runs: from 7 s (102 atoms, 2 k-points) to 52 s (170 atoms, 6 k-points) on 16 vCPUs (AMD EPYC), summing to 14 min.", "r²SCAN DFPT permittivity and Born charges with their ground state (34 atoms, 32 k-points, further k-points of its own for the field's response): 20 s on 16 vCPUs (AMD EPYC).", "phono3py and FourPhonon, phonon Boltzmann transport with three-phonon scattering and randomly sampled four-phonon processes, after a fit of force constants to given forces (34 atoms, 147 three-phonon q-points): 7.3 min on 16 vCPUs (AMD EPYC).", "Together these used 5.7 vCPU-hours."]}}